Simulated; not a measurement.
{"formula": "Ca2Pt2Si", "space_group": "C2/c", "property": "electric field gradients and quadrupole couplings", "method": {"name": "r²SCAN", "program": "dft", "known_error": "These runs use's own PAW data, which differ from the ground state's."}, "notes": ["The gradients are for atoms at rest. Vzz is the tensor's principal value of largest size. A coupling is the size of eQVzz/h, for the isotope's tabulated quadrupole moment Q (Stone, IAEA, INDC(NDS)-0833, 2021).", "Spin–orbit coupling is left out, which can move the gradients at and beside Pt. In our tests it moved some heavy elements' by next to nothing, and Bi's in Bi₂Se₃ by over half.", "We haven't compared a gradient at Pt with measurement, so the known error doesn't cover it."], "caution": "Some of these results are doubtful; see the notes after them.", "values": {"sites": {"Ca": {"Vzz_1e21_V_per_m2": 3.88, "asymmetry": 0.8, "isotope": "43Ca", "quadrupole_coupling_size_MHz": 3.83, "highest_NQR_line_MHz": 0.764}, "Pt": {"Vzz_1e21_V_per_m2": 37.9, "asymmetry": 0.66, "Vzz_axis": "at 90° to its shortest bond (to Si)"}, "Si": {"Vzz_1e21_V_per_m2": -2.13, "asymmetry": 0.28}}}, "structure": {"cell": {"a": 9.558, "b": 5.687, "c": 7.744, "beta": 101.08}, "sites": [["Ca", "8f", 0.1532, 0.1245, 0.1529], ["Pt", "8f", 0.1244, 0.367, 0.5037], ["Si", "4e", 0, 0.5963, 0.25]], "relaxed_in": "r²SCAN", "starting_structure": "a calculated one from the Open Quantum Materials Database"}, "ground_state": {"method": "r²SCAN", "program": "dft", "energy_above_hull_meV_per_atom": 0, "magnetic_order": "none"}, "notes_on_the_results": {"notes": ["By Löwdin's projections in the DFT code, Pt's d orbitals hold 9.06 electrons, and dxy + dx²−y² − (dxz + dyz)/2 − dz² is −0.19, with z along the axis of Vzz. These counts move charge from anions to cations, so they compare only between sites with like neighbours, and to about 0.03 electron. A positive imbalance makes Vzz more positive, but uneven p orbitals, which aren't counted, often outweigh it.", "The gradient at Pt is what is left of large parts that cancel.", "At Ca and Si, a coarser mesh of k-points may change the gradient by up to a quarter, or by 0.04 × 10²¹ V/m² where it is small.", "Where the asymmetry is near 1, Vzz's sign and axis say little."]}, "run_times": {"this_property": ["r²SCAN single point with electric field gradients (10 atoms, 2,025 k-points): 64 s on 16 vCPUs (Intel Xeon).", "r²SCAN single point with electric field gradients on a coarser k-mesh as a check (10 atoms, 1,008 k-points): 2.7 min on 4 vCPUs (Intel Xeon).", "r²SCAN single point (10 atoms, 480 k-points): 15 s on 16 vCPUs (AMD EPYC).", "Together these used 32 vCPU-minutes."]}}